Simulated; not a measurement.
{"formula": "SrTe3O8", "space_group": "P4_2/m", "property": "Seebeck coefficient against doping and temperature", "of": {"carriers": "electrons"}, "method": {"name": "Boltzmann equation at a constant relaxation time, on HSE06's bands with spin–orbit coupling, as our own script fitted them to its levels and r²SCAN's", "program": "The DFT code and BoltzTraP2 26.3.1", "known_error": "In our only tests with gaps over 1 eV in r²SCAN, on three oxides and TiCoSb, whose gaps reach 2.2 eV, it fell short of all 14 measured coefficients, typically by a third."}, "notes": ["BoltzTraP2 interpolated the bands from 300 k-points that symmetry leaves distinct, and misses further points near the edges by about 1 meV.", "Each mass is that of one parabolic band with as many electrons and the same conductivity or Seebeck coefficient.", "The values without an axis are for grains of all orientations side by side.", "While one sign of carrier conducts, the coefficient depends on how the relaxation time changes with energy, and not on its length. The second set of values has scattering in proportion to the density of states, which in doped crystals missed measurements by more, nearly always falling short, and sometimes had the wrong sign.", "The highest power factor is sought among the dopings of 10¹⁷ to 10²¹ per cm³ that give the coefficient the carriers' own sign, and leave the Fermi level within 0.5 eV of the gap.", "Doping only moves the Fermi level in the static crystal's bands, which is crude at 10²¹ per cm³. Phonon drag and polarons are left out, and whether the crystal can be so doped or so heated isn't calculated.", "The remaining notes are on the crystal's structure and ground state.", "The gap in r²SCAN is typically 20 to 30% too narrow, by our tests."], "structure": {"cell": {"a": 6.87, "c": 6.776}, "sites": [["Sr", "2e", 0, 0, 0.25], ["Te", "2c", 0, 0.5, 0], ["Te", "4j", 0.436, 0.2169, 0], ["O", "4j", 0.119, 0.2453, 0], ["O", "4j", 0.3231, 0.9541, 0], ["O", "8k", 0.1852, 0.5901, 0.1947]], "relaxed_in": "r²SCAN", "starting_structure": "a measured one from the Crystallography Open Database"}, "values": {"net_doping_per_cm3": [1e+18, 1e+19, 1e+20, 1e+21], "seebeck_coefficient_microvolt_per_K": {"300 K": [-528, -332, -154, -48], "600 K": [-630, -432, -242, -93], "900 K": [-689, -491, -296, -125]}, "seebeck_coefficient_with_scattering_by_density_of_states_microvolt_per_K": {"300 K": [-468, -273, -102, -16], "600 K": [-564, -366, -179, -51], "900 K": [-625, -427, -235, -89]}, "seebeck_coefficient_by_axis_microvolt_per_K": {"a": {"300 K": [-518, -321, -140, -28], "600 K": [-602, -404, -211, -53], "900 K": [-647, -449, -253, -73]}, "c": {"300 K": [-533, -337, -160, -53], "600 K": [-640, -442, -252, -101], "900 K": [-700, -502, -308, -134]}}, "conductivity_over_relaxation_time_1e18_per_ohm_m_s": {"300 K": [0.045, 0.45, 4.3, 35], "600 K": [0.041, 0.41, 4.0, 34], "900 K": [0.037, 0.37, 3.7, 33]}, "conductivity_over_relaxation_time_by_axis_1e18_per_ohm_m_s": {"a": {"300 K": [0.02, 0.2, 1.9, 9.6], "600 K": [0.016, 0.16, 1.5, 8.8], "900 K": [0.012, 0.12, 1.2, 7.6]}, "c": {"300 K": [0.094, 0.94, 9.3, 86], "600 K": [0.091, 0.91, 9.0, 85], "900 K": [0.088, 0.88, 8.7, 83]}}, "fermi_level_above_the_conduction_band_bottom_eV": {"300 K": [-0.09, -0.03, 0.05, 0.23], "600 K": [-0.25, -0.13, 0.0, 0.21], "900 K": [-0.42, -0.25, -0.06, 0.19]}, "conductivity_mass_in_electron_masses": {"300 K": [0.63, 0.63, 0.65, 0.8], "600 K": [0.69, 0.69, 0.71, 0.83], "900 K": [0.75, 0.75, 0.77, 0.86]}, "seebeck_mass_in_electron_masses": {"300 K": [1.3, 1.3, 1.4, 1.6], "600 K": [1.4, 1.4, 1.5, 1.6], "900 K": [1.5, 1.5, 1.5, 1.6]}, "highest_power_factor_over_relaxation_time_1e10_W_per_m_K2_s": {"300 K": 11, "600 K": 31, "900 K": 52}, "doping_at_that_power_factor_per_cm3": {"300 K": 2e+20, "600 K": 5e+20, "900 K": 7e+20}, "seebeck_coefficient_at_that_power_factor_microvolt_per_K": {"300 K": -113, "600 K": -129, "900 K": -148}, "gap_of_these_bands_eV": 3.68}, "ground_state": {"method": "r²SCAN", "program": "dft", "energy_above_hull_meV_per_atom": 0, "magnetic_order": "none"}, "notes_on_the_results": {"notes": ["The bands are r²SCAN's, corrected by a fit to HSE06's own levels at 36 k-points. Near the edges the fit misses a point that is left out of it by about 3 meV, on average.", "The bands have a gap of 3.68 eV, against a gap of 2.95 eV in r²SCAN with spin–orbit coupling.", "Within 0.3 eV of their bottom, the conduction bands have minima at R (2 valleys) and at R (2 valleys, 0.23 eV higher). Valleys with a barrier of under 15 meV between them count as one."]}, "run_times": {"this_property": ["r²SCAN+SOC single point with band energies, 7 runs (24 atoms, 36 k-points): from 14 s (bands at 6 k-points) to 62 s (bands at 71 k-points) on 16 vCPUs (AMD EPYC), summing to 5.1 min.", "Gaussian-process model of a hybrid's correction to the bands, 3 runs: 2 to 3 s each on 4 vCPUs (AMD EPYC), summing to 7 s.", "HSE06+SOC single point with band energies, 5 runs (24 atoms, 3×3×3 k-mesh, bands at 6 k-points, light settings): 73 to 88 s each on 32 vCPUs (AMD EPYC), summing to 6.5 min.", "BoltzTraP2, band interpolation and Boltzmann transport (24 atoms, 10 bands, 300 irreducible k-points): 5 s on 4 vCPUs (AMD EPYC).", "BoltzTraP2, band interpolation and search for valleys (24 atoms, 10 bands, 300 irreducible k-points): 3 s on 4 vCPUs (AMD EPYC).", "Together these used 4.8 vCPU-hours."]}}